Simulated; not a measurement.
{"title": "Re dissolved in TiB₂", "series": ["Guests in TiB₂, between the sites", "Guests in TiB₂, on the Ti site", "Re in conducting borides, oxides and phosphides, between the sites", "Re in conducting borides, oxides and phosphides, on a metal's site"], "method": "Plane-wave PAW DFT in our DFT code, in a neutral periodic cell of the ideal crystal, of fixed size, at 0 K, with no zero-point energy or spin–orbit coupling. The learned potential PET-OMat-S 1.0 proposed starting structures, and gives none of the values. r²SCAN relaxed them with quicker settings: a 2×2×2 k-mesh, a smearing of 0.2 eV, coarser grids, larger cores for a host's late metals, and plane waves that fade out around 390 eV. r²SCAN's energies are single points at those structures, on a 6×6×5 mesh (interpolated from a coarser one) with that cutoff at 450 eV and a search for lower electronic and magnetic states, and are extrapolated from a smearing of 0.1 eV to none. PBEsol, RPBE and optB86b-vdW gave single points on the coarse mesh, with spin only where r²SCAN has moments and with those structures stretched to each one's own lattice, and take r²SCAN's correction for the mesh.", "definitions": "A solution energy is that of putting one guest atom in the crystal, and is positive where that costs energy. The guest comes from hexagonal close-packed Re. A removed host atom goes to a reservoir at either of two limits. Each is where the host meets that pure element (hexagonal close-packed Ti; α-rhombohedral B) or, if that comes first, where the other element's vacancies cost nothing. Each method has its own limits, which are named as in r²SCAN. These are outer bounds, which ignore antisites, the host's other compounds and any that the guest would form. A relaxation volume is by how much the defect would swell the crystal at a fixed shape (which the bulk modulus also assumes), from the cell's pressure. The strain energy is roughly what that swelling would take off the solution energy, and hasn't been taken off. A route's highest saddle includes the making of any vacancy, and so is its activation energy in equilibrium, along its easiest direction. Routes and sites that aren't listed aren't compared, and may be lower.", "known_errors": "These solution energies haven't been checked against measurements. Interstitials' barriers in compounds haven't been checked against measurements. In compounds, activation energies were on average 51% off the measured ones, and 9 of 10 were too high. That misses our mark for the values. In tests, a final mesh 1.6 times as dense moved 9 solution energies by 0.03 eV on average (0.9% of their size, and 0.06 eV at most). Cells of twice the size moved 15 solution energies by 0.05 eV on average (1.4% of their size, and 0.19 eV at most). VASP in our DFT code's place moved 9 solution energies by 0.01 eV on average (0.3% of their size, and 0.03 eV at most).", "doubts": ["Some of these results are doubtful; see the notes after them."], "host": {"name": "TiB₂", "structure": "AlB₂ type", "space_group": "P6/mmm (191)", "r²SCAN lattice constants, Å": [3.025, 3.025, 3.222], "r²SCAN bulk modulus, GPa": 263, "supercell": "192 sites, at least 12.1 Å from their images", "formation energy, eV per atom": {"r²SCAN": -1.12, "PBEsol": -1.13, "RPBE": -1.04, "optB86b-vdW": -1.1}, "r²SCAN mean Bader charges, e": {"Ti": 1.54, "B": -0.77}, "r²SCAN chemical potentials, in eV from the pure elements'": {"Ti-rich": {"Ti": 0.0, "B": -1.68}, "B-rich": {"Ti": -3.36, "B": 0.0}}}, "sites": {"on the Ti site": {"solution energy, eV": {"against pure Ti": {"r²SCAN": 3.31, "PBEsol": 3.08, "RPBE": 3.04, "optB86b-vdW": 3.17}, "Ti-rich": {"r²SCAN": 3.31, "PBEsol": 3.08, "RPBE": 3.04, "optB86b-vdW": 3.17}, "B-rich": {"r²SCAN": -0.06, "PBEsol": -0.31, "RPBE": -0.07, "optB86b-vdW": -0.12}}, "agreement": "r²SCAN, PBEsol, RPBE and optB86b-vdW put its value against pure Ti from 3.04 to 3.31 eV, a spread of 8% of r²SCAN's value.", "in r²SCAN": {"guest's nearest atoms' distances, Å": {"B": [2.39, 2.39, 2.39, 2.39, 2.39, 2.39, 2.39, 2.39, 2.39, 2.39, 2.39, 2.39], "Ti": [3.02, 3.02, 3.02, 3.02, 3.02, 3.02]}, "guest's Bader charge, e": 0.6, "guest's Bader volume, Å³": 13.7, "guest's moment, μB": 0.0, "relaxation volume, Å³": -1.0, "those distances in the perfect crystal, Å": {"B": [2.38, 2.38, 2.38, 2.38, 2.38, 2.38, 2.38, 2.38, 2.38, 2.38, 2.38, 2.38], "Ti": [3.02, 3.02, 3.02, 3.02, 3.02, 3.02]}, "guest's distance from the site, Å": 0.0, "largest move of a host atom, Å": 0.01, "strain energy of the fixed cell, eV": 0.0, "atoms around the guest (x y z from it, Å)": "B 1.51 0.87 -1.62; B 1.51 -0.87 -1.62; B -1.52 0.87 -1.62; B 0.00 -1.75 -1.62; B 0.00 1.75 -1.62; B 1.51 0.87 1.63; B 0.00 1.75 1.63; B -1.52 -0.87 -1.62; B 0.00 -1.75 1.63; B 1.51 -0.88 1.63; B -1.52 0.87 1.63; B -1.52 -0.87 1.63; Ti 3.02 0.00 0.00; Ti 1.51 2.62 0.00; Ti 1.51 -2.62 0.00; Ti -1.51 2.62 0.00; Ti -1.51 -2.62 0.00; Ti -3.02 0.00 0.00; Ti 0.00 0.00 -3.22; Ti 0.00 0.00 3.23"}}, "added, as an interstitial": {"solution energy, eV": {"r²SCAN": 12.99, "PBEsol": 12.99, "RPBE": 12.36, "optB86b-vdW": 12.72}, "agreement": "r²SCAN, PBEsol, RPBE and optB86b-vdW put it from 12.36 to 12.99 eV, a spread of 5% of r²SCAN's value.", "in r²SCAN": {"form": "The guest is on a site of B, 0.16 Å from its centre. Empty or shared site: B (1.6 Å from the guest). An atom of B (2.0 Å from the guest) lies off the sites, 1.64 Å from an atom of B. An atom of B (2.0 Å from the guest) lies off the sites, 1.64 Å from an atom of B.", "guest's nearest atoms' distances, Å": {"B": [1.95, 1.95, 2.01, 2.03], "Ti": [2.51, 2.51, 2.53, 2.53]}, "guest's Bader charge, e": -0.66, "guest's Bader volume, Å³": 15.0, "guest's moment, μB": 0.0, "relaxation volume, Å³": 27.6, "atoms around the guest (x y z from it, Å)": "B 1.54 0.87 -0.82; B 1.54 0.87 0.82; B -1.82 0.85 0.00; B -0.15 -2.02 0.00; Ti -0.21 1.76 1.78; Ti -0.21 1.76 -1.78; Ti 1.43 -1.10 1.77; Ti 1.43 -1.10 -1.77; Ti -1.71 -1.01 1.66; Ti -1.71 -1.01 -1.66; B 1.40 2.47 0.00; B 2.87 -0.05 0.00; B -1.68 2.56 0.00; B 1.40 -2.77 0.00; B -3.22 -0.10 0.00; B -1.68 -2.77 0.00; B -0.14 -0.10 3.26; B -0.14 -0.10 -3.26; B -0.14 3.39 0.00; B 2.89 -1.84 0.00", "strain energy of the fixed cell, eV": 0.38}}}, "compared": {"Ti-rich": {"lowest of these sites": {"r²SCAN": "Ti site", "PBEsol": "Ti site", "RPBE": "Ti site", "optB86b-vdW": "Ti site"}, "each route's highest saddle over the guest on its lowest site, eV": {"as an interstitial": {"r²SCAN": 10.41, "PBEsol": 10.52, "RPBE": 10.13, "optB86b-vdW": 10.17}, "by Ti vacancies": {"r²SCAN": 11.39, "PBEsol": 12.1, "RPBE": 10.88, "optB86b-vdW": 11.41}}, "lowest of these routes": {"r²SCAN": "as an interstitial", "PBEsol": "as an interstitial", "RPBE": "as an interstitial", "optB86b-vdW": "as an interstitial"}}, "B-rich": {"lowest of these sites": {"r²SCAN": "Ti site", "PBEsol": "Ti site", "RPBE": "Ti site", "optB86b-vdW": "Ti site"}, "each route's highest saddle over the guest on its lowest site, eV": {"as an interstitial": {"r²SCAN": 13.77, "PBEsol": 13.91, "RPBE": 13.24, "optB86b-vdW": 13.46}, "by Ti vacancies": {"r²SCAN": 8.02, "PBEsol": 8.72, "RPBE": 7.78, "optB86b-vdW": 8.12}}, "lowest of these routes": {"r²SCAN": "by Ti vacancies", "PBEsol": "by Ti vacancies", "RPBE": "by Ti vacancies", "optB86b-vdW": "by Ti vacancies"}}}, "notes_on_the_results": {"doubts": ["The route as an interstitial has doubts, which its own record lists.", "The route by Ti vacancies has doubts, which its own record lists."]}, "run_times": ["r²SCAN relaxation of the perfect supercell, in our DFT code (192 atoms): 76 s on 16 vCPUs (AMD EPYC).", "r²SCAN single points at the full cutoff, on the fine mesh with a search for lower electronic states, and on the coarse mesh, in our DFT code (192 atoms): 765 s on 16 vCPUs (AMD EPYC).", "single points in PBEsol, RPBE, optB86b-vdW, in our DFT code (192 atoms): 139 s on 8 vCPUs (AMD EPYC).", "relaxations of a reference crystal or molecule in each functional, in our DFT code, 8 runs (2 to 36 atoms): 7 to 37 s each on 8 vCPUs (AMD EPYC).", "a search for single sites' forms with the learned potential PET-OMat-S 1.0, which only proposes structures (192 atoms): 77 s on 4 vCPUs (Intel Xeon).", "r²SCAN relaxations of one site, in our DFT code (192 atoms): 244 s on 8 vCPUs (AMD EPYC 9755).", "r²SCAN single points at the full cutoff, on the fine mesh with a search for lower electronic states, and on the coarse mesh, in our DFT code, 7 runs (192 to 193 atoms): 32 to 44 s each on one H100.", "single points in PBEsol, RPBE, optB86b-vdW, in our DFT code, 2 runs (192 to 193 atoms): 10 to 39 s each on one H100.", "a search for forms and paths with the learned potential PET-OMat-S 1.0, which only proposes structures (193 atoms): 2,143 s on 8 vCPUs (Intel Xeon).", "a stretch of the search for the lowest path, which is many r²SCAN relaxations and elastic bands, in our DFT code (193 atoms): 735 s on one H100."]}